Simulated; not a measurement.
{"formula": "DyCu2Ge2", "space_group": "I4/mmm", "property": "electric field gradients and quadrupole couplings", "method": {"name": "r²SCAN", "program": "our DFT code", "known_error": "In our tests on 74 crystals, 83 quadrupole couplings of various elements lay typically 10% from the measured ones, and within 25% four times in five, though small ones can be far off."}, "notes": ["The gradients are for atoms at rest. Vzz is the tensor's principal value of largest size. A coupling is the size of eQVzz/h, for the isotope's tabulated quadrupole moment Q (Stone, IAEA, INDC(NDS)-0833, 2021).", "In our tests on five metals of lanthanides with 4f in the core, each relaxed in both codes, our DFT code's and VASP's gradients at atoms other than the lanthanide and Pt differed by up to a quarter, and small ones and their asymmetries by more.", "Any hyperfine field from the 4f moments of Dy is left out.", "The remaining notes are on the crystal's structure and ground state.", "Dy is calculated as trivalent, with its 4f electrons held in the core, so their moment and levels are left out. Its PAW file is pslibrary's, regenerated with an added f projector that was set by agreement with VASP."], "caution": "Some of these results are doubtful; see the notes after them.", "structure": {"cell": {"a": 4.023, "c": 10.241}, "sites": [["Dy", "2a", 0, 0, 0], ["Cu", "4d", 0, 0.5, 0.25], ["Ge", "4e", 0, 0, 0.3807]], "relaxed_in": "r²SCAN", "starting_structure": "a calculated one from the Materials Project"}, "values": {"sites": {"Dy": {"Vzz_1e21_V_per_m2": null}, "Cu": {"Vzz_1e21_V_per_m2": -0.89, "asymmetry": 0.0, "Vzz_axis": "along c", "isotope": "63Cu", "quadrupole_coupling_size_MHz": 4.73, "highest_NQR_line_MHz": 2.36}, "Ge": {"Vzz_1e21_V_per_m2": 5.61, "asymmetry": 0.0, "isotope": "73Ge", "quadrupole_coupling_size_MHz": 26.6, "highest_NQR_line_MHz": 4.43}}}, "ground_state": {"method": "r²SCAN", "program": "our DFT code", "energy_above_hull_meV_per_atom": 0, "magnetic_order_without_4f_moments": "none"}, "notes_on_the_results": {"notes": ["In 10²¹ V/m², Vzz comes out as +2.65 (asymmetry 0.00) at Dy. That isn't given as a value, since the 4f electrons are frozen as a round shell, which leaves out their own gradient.", "By Löwdin's projections, Cu's d orbitals hold 9.71 electrons, and dxy + dx²−y² − (dxz + dyz)/2 − dz² is +0.02, with z along the axis of Vzz. These counts move charge from anions to cations, so they compare only between sites with like neighbours, and to about 0.03 electron. A positive imbalance makes Vzz more positive, but uneven p orbitals, which aren't counted, often outweigh it.", "At Ge, a coarser mesh of k-points may change the gradient by up to a quarter, or by 0.04 × 10²¹ V/m² where it is small."]}, "run_times": {"this_property": ["Our DFT code, r²SCAN single point with electric field gradients, 2 runs (5 atoms): 16 s (2,304 k-points) and 35 s (4,800 k-points) on 4 vCPUs (AMD EPYC).", "Our DFT code, r²SCAN single point (5 atoms, 1,125 k-points): 18 s on 4 vCPUs (AMD EPYC).", "Together these used 4.6 vCPU-minutes."]}}